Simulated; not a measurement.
{"formula": "KAuCl3", "space_group": "P2_1/c", "property": "relaxed structure and formation energy", "method": {"name": "r²SCAN+rVV10", "program": "our DFT code"}, "notes": ["A learned potential took the relaxation's first steps, and DFT finished it. No distortion of lower symmetry was looked for, except any that an order of spins or orbitals brings, so the crystal may be unstable against one.", "The values with spin–orbit coupling rest on a further run, with no atom moved. All the others leave it out.", "The hull is built from a list of measured and predicted phases of these elements, in the same method. Most of those were relaxed by a learned potential and then loosely by DFT, which in a few left the potential's cell as it was.", "In our tests the cohesive energies of 22 transition metals missed by 0.4 eV per atom on average, and a compound carries its elements' errors in proportion.", "A label such as Au1 counts that element's sites, in the structure's order.", "The formation energy is relative to bcc K, fcc Au and Cl₂ molecules."], "caution": "Some of these results are doubtful; see the notes after them.", "values": {"formation_energy_eV_per_atom": -1.236, "energy_above_hull_meV_per_atom": 2, "cohesive_energy_eV_per_atom": 2.97, "band_gap_eV": 0.67, "gap_is_direct": false, "least_direct_gap_eV": 0.73, "density_g_per_cm3": 4.24, "volume_Å3_per_atom": 26.85, "magnetic_order": "none", "formation_energy_with_spin_orbit_eV_per_atom": -1.235, "band_gap_with_spin_orbit_eV": 0.6, "least_direct_gap_with_spin_orbit_eV": 0.65, "dimensions_of_bonding": 3, "is_polar": false, "nearest_neighbours_Å": {"Au–Cl": 2.31, "K–Cl": 3.22}, "neighbours": {"K": "9 Cl at 3.22 to 3.41 Å", "Au1": "6 Cl (2 at 2.31, 2 at 2.79 and 2 at 3.17 Å, the nearest two 180° apart)", "Au2": "6 Cl (2 at 2.33, 2 at 2.36 and 2 at 3.20 Å) [AuCl₄ square]", "Cl1": "2 Au at 2.33 and 3.17 Å and 3 K (1 at 3.25, 1 at 3.31 and 1 at 3.34 Å)", "Cl2": "2 Au at 2.31 and 3.20 Å and 3 K (1 at 3.22, 1 at 3.29 and 1 at 3.35 Å)", "Cl3": "2 Au at 2.36 and 2.79 Å (161° apart) and 3 K (1 at 3.23, 1 at 3.31 and 1 at 3.41 Å)"}, "shortest_distances_of_other_pairs_Å": {"K–Au": 3.91}, "lowest_mixture_of_other_formulas": [{"formula": "KAuCl4", "space_group": "P2_1/c", "share_of_atoms": 0.8, "formation_energy_eV_per_atom": -1.166, "structure_is_from": "the Materials Project"}, {"formula": "KCl", "space_group": "Fm-3m", "share_of_atoms": 0.133, "formation_energy_eV_per_atom": -2.288, "structure_is_from": "the Materials Project"}, {"formula": "Au", "share_of_atoms": 0.067}], "energy_above_that_mixture_meV_per_atom": 2}, "structure": {"cell": {"a": 6.353, "b": 8.32, "c": 11.927, "beta": 121.58}, "sites": [["K", "4e", 0.2015, 0.1201, 0.7524], ["Au", "2a", 0, 0, 0], ["Au", "2d", 0.5, 0, 0.5], ["Cl", "4e", 0.1631, 0.1537, 0.463], ["Cl", "4e", 0.2592, 0.6506, 0.4601], ["Cl", "4e", 0.337, 0.5071, 0.7715]], "relaxed_in": "r²SCAN+rVV10", "before_relaxation": {"source": "a calculated one from the Open Quantum Materials Database", "space_group": "P2_1/c", "cell": {"a": 6.631, "b": 8.553, "c": 12.147, "beta": 122.33}, "sites": [["K", "4e", 0.2093, 0.1226, 0.754], ["Au", "2a", 0, 0, 0], ["Au", "2d", 0.5, 0, 0.5], ["Cl", "4e", 0.1697, 0.1458, 0.4621], ["Cl", "4e", 0.2494, 0.6438, 0.4585], ["Cl", "4e", 0.3373, 0.5069, 0.7712]]}}, "notes_on_the_results": {"notes": ["With a gap as narrow as this crystal's, r²SCAN+rVV10 can put the wrong valley lowest, as it does in Ge.", "Through its 6 Cl, each Au shares corners with 6 Au (Au–Cl–Au 143 to 161°). That count leaves out K.", "Only estimates put some other structures of this formula higher, so one may still be lower. They rest partly on a stored DFT result in VASP's r²SCAN, shifted by a fit to the scale of our DFT code's r²SCAN+rVV10, and partly on structures that a learned potential relaxed, and DFT didn't. Of those with another symmetry than this one, the nearest are in space groups I4/mmm, R-3c and Pm-3m, and are estimated to lie about 35, 65 and 65 meV per atom higher.", "The relaxed crystal is itself among the listed phases, one from OQMD.", "No moments survive from a start with parallel spins.", "The band gap is indirect, from a point near k = (0.05, 0.03, 0.35) to the zone-boundary point k = (0.5, 0, 0). The least direct gap lies at the zone-boundary point k = (0.5, 0, 0). Here k is in the reciprocal axes of the conventional cell.", "In our tests on compounds of Rh, Ir, Pd, Pt or Au with oxygen or a halogen, so narrow a gap in r²SCAN+rVV10 was typically 45 to 65% narrower than HSE06's, which may itself be too wide."], "on_the_method": {"known_error": "On compounds with a large volume per atom in our tests, it missed measured formation enthalpies by 0.06 eV per atom and volumes by 1.7% on average. Its competing phases and elements may have used any of our builds. Put on one zero, their energies agreed within 0.13 meV per atom in nine of ten, but about one magnetic run in fifty ended in another state."}}, "run_times": {"relaxation_and_ground_state": ["The learned potential PET-MAD, first guess at the structure, which DFT may not use (20 atoms): 10 s on 4 vCPUs (Intel Xeon).", "Our DFT code, r²SCAN+rVV10 single point, 3 runs (20 atoms): from 11 s (72 k-points) to 16 s (24 k-points, spin-polarised) on 16 vCPUs (Intel Xeon), summing to 42 s.", "Our DFT code, r²SCAN+rVV10 single point (20 atoms, 24 k-points): 25 s on 4 vCPUs (Intel Xeon).", "Our DFT code, r²SCAN+rVV10 relaxation (20 atoms, 36 k-points, 8 steps): 19 s on 16 vCPUs (Intel Xeon).", "Our DFT code, r²SCAN+rVV10 single point with band energies, 3 runs (20 atoms, 54 k-points): from 16 s (bands at 15 k-points) to 30 s (bands at 95 k-points) on 16 vCPUs (Intel Xeon), summing to 71 s.", "Our DFT code, r²SCAN+rVV10+SOC single point with band energies (20 atoms, 24 k-points, bands at 12 k-points): 37 s on 16 vCPUs (Intel Xeon).", "Together these used 47 vCPU-minutes."]}}